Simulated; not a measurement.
{"formula": "Ba2NiIrO6", "space_group": "Fm-3m", "property": "band gap", "method": {"name": "HSE06, without phonons or spin–orbit coupling", "program": "dft", "known_error": "In our tests on 44 magnetic insulators of 3d metals, HSE06 missed the measured gap, mostly an edge of absorption, by 0.7 eV on average, and was usually too wide."}, "notes": ["Whether the gap is direct is judged in the zone of the magnetic cell, which is 4 times as large as the crystal's primitive cell and folds its bands.", "Spin–orbit coupling, which is left out, may change this gap.", "An atomic sphere holds only a third to three quarters of a 4d or 5d ion's spin.", "The remaining notes are on the crystal's structure and ground state.", "The magnetic orders were compared without spin–orbit coupling, which is strong on Ir, and can change which is lowest.", "r²SCAN+U can choose the wrong magnetic order, or give one to a crystal that really has none."], "caution": "Some of these results are doubtful; see the notes after them.", "values": {"band_gap_eV": 1.94, "gap_type": "direct", "least_direct_gap_eV": 1.94, "band_gap_with_spin_orbit_eV": null, "sizes_of_the_largest_moments_within_atomic_spheres_μB": {"Ni": 1.74, "Ir": 1.22, "O": 0.22}}, "structure": {"cell": {"a": 8.056}, "sites": [["Ba", "8c", 0.25, 0.25, 0.25], ["Ni", "4a", 0, 0, 0], ["Ir", "4b", 0.5, 0.5, 0.5], ["O", "24e", 0.2591, 0, 0]], "relaxed_in": "r²SCAN+U (U = 2.4 eV on Ni)", "starting_structure": "a calculated one from the Alexandria database"}, "ground_state": {"method": "r²SCAN+U", "program": "dft", "energy_above_hull_meV_per_atom": 0, "band_gap_eV": 0.79, "band_gap_with_spin_orbit_eV": 0.66, "magnetic_order": "antiferromagnetic"}, "notes_on_the_results": {"notes": ["HSE06 can hold up moments and open a false gap in a compound of a 4d or 5d metal that is really a metal, as many ruthenates and molybdates are.", "HSE06 with spin–orbit coupling isn't set up here for magnets. The change that the coupling makes in r²SCAN+U would leave a gap of 1.80 eV, but what it does to this partly filled shell there needn't hold in HSE06.", "The remaining notes are on the crystal's structure and ground state.", "In its magnetic order, a distortion shifts atoms by up to 0.01 Å, which is averaged out in the structure that is given.", "The ground state's band edges weren't searched for again with spin–orbit coupling, so its gap with that may be too wide."]}, "run_times": {"this_property": ["HSE06 single point with band energies (40 atoms, 18 k-points, bands at 9 k-points, spin-polarised): 1.8 min on 32 vCPUs (AMD EPYC)."]}}